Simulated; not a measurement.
{"formula": "CaPdAl", "space_group": "Pbcm", "property": "relaxed structure and formation energy", "method": {"name": "r²SCAN", "program": "dft", "known_error": "On alloys and other crystals with few anions or none in our tests, it missed measured formation enthalpies by 0.05 eV per atom and volumes by 1.5% on average."}, "notes": ["A learned potential took the relaxation's first steps, and DFT finished it. No distortion of lower symmetry was looked for, except any that an order of spins or orbitals brings, so the crystal may be unstable against one.", "The hull is built from a list of measured and predicted phases of these elements, in the same method. Most of those were relaxed by a learned potential and then loosely by DFT, which in a few left the potential's cell as it was.", "In our tests the cohesive energies of 22 transition metals missed by 0.4 eV per atom on average, and a compound carries its elements' errors in proportion.", "The states at the Fermi level are averaged over about 0.1 eV.", "The formation energy is relative to fcc Ca, fcc Pd (ferromagnetic in r²SCAN, unlike the real metal; the moments lower it by about 10 meV per atom) and fcc Al."], "structure": {"cell": {"a": 5.707, "b": 7.858, "c": 5.578}, "sites": [["Ca", "4d", 0.1371, 0.0993, 0.25], ["Pd", "4d", 0.3729, 0.476, 0.25], ["Al", "4c", 0.6045, 0.25, 0]], "relaxed_in": "r²SCAN", "before_relaxation": {"source": "a calculated one from the Materials Project", "space_group": "Pbcm", "cell": {"a": 5.71, "b": 7.871, "c": 5.578}, "sites": [["Ca", "4d", 0.1367, 0.0997, 0.25], ["Pd", "4d", 0.3731, 0.4761, 0.25], ["Al", "4c", 0.6041, 0.25, 0]]}}, "values": {"formation_energy_eV_per_atom": -0.756, "energy_above_hull_meV_per_atom": 0, "cohesive_energy_eV_per_atom": 4.01, "band_gap_eV": 0.0, "states_at_fermi_level_per_eV_per_atom": 0.37, "unenhanced_sommerfeld_coefficient_mJ_per_K2_per_mol_of_atoms": 0.88, "density_g_per_cm3": 4.61, "volume_Å3_per_atom": 20.85, "magnetic_order": "none", "dimensions_of_bonding": 3, "is_polar": false, "nearest_neighbours_Å": {"Pd–Al": 2.57, "Ca–Pd": 2.96}, "neighbours": {"Ca": "5 Pd at 2.96 to 3.25 Å, 6 Al (2 at 3.23, 2 at 3.41 and 2 at 3.55 Å) and 4 Ca (2 at 3.56 and 2 at 3.66 Å)", "Pd": "4 Al (2 at 2.57 and 2 at 2.62 Å), 5 Ca at 2.96 to 3.25 Å and 2 Pd at 3.17 Å", "Al": "4 Pd (2 at 2.57 and 2 at 2.62 Å), 2 Al at 2.79 Å and 6 Ca (2 at 3.23, 2 at 3.41 and 2 at 3.55 Å) [distorted icosahedron]"}, "lowest_mixture_of_other_formulas": [{"formula": "Ca2Pd2Al3", "space_group": "C2/m", "share_of_atoms": 0.583, "formation_energy_eV_per_atom": -0.724, "structure_is_from": "Alexandria"}, {"formula": "Ca2Pd2Al", "space_group": "C2/c", "share_of_atoms": 0.417, "formation_energy_eV_per_atom": -0.787, "structure_is_from": "the Materials Project"}], "energy_above_that_mixture_meV_per_atom": -6}, "notes_on_the_results": {"notes": ["Another structure of this formula, one built by analogy with a form of CaPtAl, in space group Pnma, lies 6 meV per atom above the crystal.", "The relaxed crystal is itself among the listed phases, one from the Materials Project, and the Materials Project or the COD lists a sample in its space group.", "No lower state came from starting with parallel spins."]}, "run_times": {"relaxation_and_ground_state": ["r²SCAN single point, 5 runs (12 atoms): from 7 s (144 k-points, light settings) to 36 s (144 k-points, spin-polarised, light settings) on 4 vCPUs (AMD EPYC), summing to 99 s.", "r²SCAN relaxation (12 atoms, 150 k-points, 6 steps): 22 s on 16 vCPUs (AMD EPYC).", "r²SCAN single point with band energies (12 atoms, 200 k-points, bands at 176 k-points): 11 s on 16 vCPUs (AMD EPYC).", "Together these used 15 vCPU-minutes."]}}